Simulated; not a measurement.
{"material": "amorphous Si₂₉Ge₁₁Te₆₀", "family": "selector and phase-change alloys", "design": {"base": "Te", "second": "Ge", "second_percent": 11, "third": "Si", "third_percent": 29, "fourth": null, "fourth_percent": 0}, "nominal_atomic_percent": {"Ge": 11.0, "Si": 29.0, "Te": 60.0}, "method": "One cell of this glass, which learned potentials quenched from the melt and DFT then relaxed. One cell's values scatter about the glass's. The melts were cooled under a load, which was chosen to bring six trial glasses near their measured densities. So fast a quench leaves more disorder than a real glass has, and the composition may really crystallise or unmix. VASP then calculated the cells in r²SCAN+rVV10 at one k-point, without spin. A cell counts as relaxed if no force is over 0.15 eV/Å. A learned potential proposes how the ions follow a strain or a field, and directions in which it slides are pinned. That can leave one cell's modulus a fifth too high. The moduli are Voigt's averages, an upper bound. Neighbours are counted within 0.4 Å of the sum of their covalent radii but not across four-membered rings, and their means are over the atoms. The mean bond length averages each kind of bond's median. The formation energy is from the elements' crystals and molecules, whose runs had their own cutoff and k-meshes, with no correction. The electrons' responses are plain r²SCAN's. The spectrum is of independent electrons on a finer mesh, with the empty bands raised by HSE06's shift. Tauc's line is fitted where α is 100,000 to 400,000 per cm. The index is at 1550 nm, from that spectrum alone. The index leaves out the defects' absorption, below the Tauc gap or under 0.25 eV in r²SCAN. A nearly gapless cell's index can be a fifth from the others'.", "check_against_measurements": {"summary": "Against measurements on chalcogenide films and glasses, this method's mean error, and its root-mean-square error in a change, were: density 3% low and 4% (32 cases, and 1 with no value); Young's modulus 14% low and 20% (32 cases); index 7% high and 11% (18 cases); dielectric constant κ 4% high and 24% (8 cases, and 2 with no value); Tauc gap 22% low and 29% (27 cases). Over amorphous materials of all sorts, they were 1% high and 2% for 50 bond lengths, and 1% high and 13% for 53 coordination numbers. Between like materials the Tauc gap did no better than predicting no change. There were too few cases to judge dielectric constant κ. No formation energy or thermal conductivity was compared.", "properties": {"density": {"bar": "met", "least_change_taken_as_resolved": "10%"}, "Young's modulus": {"bar": "missed, with an error in a change of 20%, against a bar of 13% and 44% for predicting no change", "least_change_taken_as_resolved": "22%"}, "refractive index": {"bar": "missed, with an error in a change of 11%, against a bar of 3.5% and 22% for predicting no change", "least_change_taken_as_resolved": "13%"}, "mean bond length": {"bar": "missed, with an error in a change of 2.7% among films, against a bar of 2% and 22% for predicting no change", "least_change_taken_as_resolved": "4%"}, "mean coordination number": {"bar": "missed, with an error in a change of 13% (15% among films), against a bar of 10% and 69% for predicting no change", "least_change_taken_as_resolved": "17%"}}, "failed": {"Tauc gap, between like materials": "an error in a change of 29%, against a bar of 9% and 24% for predicting no change"}}, "atoms_in_the_cell": {"Ge": 11, "Si": 29, "Te": 60}, "density_g_per_cm3": 4.329, "youngs_modulus_gpa": 16.262, "mean_coordination": 2.78, "mean_bond_length_angstrom": 2.541, "formation_energy_ev_per_atom": 0.017, "static_dielectric_constant": 10.173, "refractive_index": 2.915, "tauc_gap_ev": 1.249, "bulk_modulus_gpa": 13.036, "shear_modulus_gpa": 6.293, "electronic_dielectric_constant": 7.963, "hse06_gap_between_levels_at_gamma_ev": 1.13, "failures": [], "structure_from_the_learned_potential": {"cubic_cell_side_angstrom": 15.242, "positions_angstrom": {"Ge": [[13.574, 1.86, 6.276], [1.25, 6.799, 5.012], [11.279, 10.227, 5.125], [7.358, 3.062, 12.651], [1.441, 12.168, 1.519], [8.584, 4.695, 0.767], [14.62, 8.182, 10.344], [5.619, 4.103, 11.14], [14.004, 6.641, 0.661], [2.91, 6.405, 8.975], [7.882, 0.69, 12.305]], "Si": [[9.531, 13.992, 3.235], [5.051, 4.746, 5.477], [2.441, 13.494, 7.733], [7.597, 11.701, 5.593], [6.592, 12.303, 12.311], [6.625, 7.828, 6.631], [4.576, 4.508, 14.901], [14.78, 5.07, 4.53], [13.037, 12.714, 3.166], [7.597, 6.017, 7.865], [12.444, 11.041, 11.444], [11.252, 7.745, 7.918], [9.998, 13.108, 13.128], [9.911, 2.331, 3.406], [1.987, 2.253, 10.187], [9.737, 13.362, 10.768], [10.55, 4.558, 14.624], [12.189, 2.94, 15.125], [0.775, 0.683, 8.895], [3.663, 11.919, 2.568], [14.638, 4.85, 11.465], [3.825, 10.476, 6.008], [5.296, 12.29, 5.947], [10.454, 14.373, 5.358], [8.27, 9.413, 6.108], [3.515, 11.338, 14.282], [2.544, 3.818, 2.755], [12.308, 7.528, 10.04], [14.663, 2.988, 12.911]], "Te": [[12.279, 12.216, 13.688], [12.803, 13.517, 5.577], [4.664, 8.899, 7.867], [4.317, 13.798, 4.14], [6.71, 6.335, 10.207], [14.879, 10.651, 11.017], [9.334, 0.532, 10.16], [11.347, 13.731, 1.542], [8.209, 11.878, 3.148], [5.064, 6.507, 1.103], [1.411, 13.762, 10.015], [0.885, 4.393, 9.452], [10.046, 5.559, 7.32], [12.597, 1.511, 13.072], [12.988, 6.069, 3.044], [8.054, 0.733, 2.838], [5.335, 11.96, 0.689], [12.825, 10.257, 2.867], [9.5, 8.393, 4.217], [13.491, 4.525, 6.617], [1.571, 11.39, 6.624], [0.366, 9.788, 1.25], [6.814, 3.769, 6.969], [1.766, 13.137, 14.366], [11.448, 6.854, 14.862], [2.742, 4.997, 6.545], [3.851, 9.629, 3.626], [2.485, 9.097, 14.781], [8.72, 13.541, 6.974], [4.927, 13.441, 8.154], [9.439, 9.434, 8.38], [12.987, 8.519, 6.329], [1.685, 0.38, 6.558], [7.735, 11.991, 10.096], [5.647, 14.628, 12.551], [2.117, 6.258, 2.495], [3.918, 5.355, 12.628], [0.179, 6.97, 12.515], [0.494, 2.793, 3.776], [13.552, 1.209, 8.959], [9.521, 0.092, 14.271], [12.332, 5.03, 10.473], [5.883, 6.854, 4.442], [1.493, 1.591, 12.566], [4.444, 2.307, 9.57], [8.307, 11.449, 13.986], [7.605, 6.956, 0.044], [11.823, 12.654, 9.602], [0.018, 13.86, 2.83], [6.632, 2.936, 15.196], [9.518, 4.421, 12.309], [11.068, 8.93, 11.739], [2.806, 2.88, 0.421], [10.589, 1.681, 5.844], [4.736, 2.982, 3.728], [14.557, 3.904, 0.086], [4.577, 10.807, 12.059], [0.826, 7.906, 8.228], [12.171, 2.13, 2.297], [8.823, 4.598, 3.356]]}}, "structure_relaxed_by_dft": {"cubic_cell_side_angstrom": 15.263, "positions_angstrom": {"Ge": [[13.574, 1.947, 6.261], [1.223, 6.864, 5.051], [11.307, 10.299, 5.158], [7.335, 3.097, 12.632], [1.475, 12.163, 1.538], [8.542, 4.68, 0.76], [14.653, 8.197, 10.303], [5.57, 4.125, 11.151], [14.007, 6.689, 0.654], [2.883, 6.322, 9.048], [7.887, 0.733, 12.279]], "Si": [[9.497, 13.99, 3.219], [5.035, 4.765, 5.552], [2.484, 13.505, 7.761], [7.629, 11.68, 5.651], [6.638, 12.332, 12.318], [6.64, 7.846, 6.656], [4.521, 4.449, 15.0], [14.79, 5.135, 4.567], [13.053, 12.748, 3.122], [7.596, 6.057, 7.91], [12.51, 11.122, 11.336], [11.254, 7.721, 7.983], [10.051, 13.173, 13.071], [9.904, 2.285, 3.352], [1.979, 2.264, 10.208], [9.727, 13.379, 10.71], [10.531, 4.541, 14.673], [12.178, 2.926, 15.17], [0.786, 0.697, 8.908], [3.693, 11.93, 2.601], [14.698, 4.888, 11.508], [3.87, 10.5, 6.044], [5.341, 12.302, 5.969], [10.445, 14.418, 5.323], [8.3, 9.401, 6.153], [3.549, 11.336, 14.306], [2.511, 3.817, 2.835], [12.337, 7.54, 10.078], [14.724, 3.017, 12.953]], "Te": [[12.396, 12.382, 13.532], [12.805, 13.609, 5.506], [4.67, 8.887, 7.882], [4.388, 13.814, 4.154], [6.687, 6.358, 10.257], [14.914, 10.72, 10.767], [9.262, 0.521, 10.091], [11.263, 13.636, 1.497], [8.258, 11.822, 3.209], [5.032, 6.469, 1.166], [1.545, 13.853, 10.083], [0.84, 4.377, 9.453], [10.024, 5.535, 7.402], [12.662, 1.54, 13.082], [13.007, 6.102, 3.039], [8.015, 0.712, 2.805], [5.365, 11.879, 0.718], [12.935, 10.272, 2.963], [9.566, 8.371, 4.3], [13.434, 4.573, 6.622], [1.604, 11.364, 6.729], [0.391, 9.797, 1.209], [6.805, 3.795, 7.048], [1.833, 13.167, 14.407], [11.472, 6.82, 14.853], [2.711, 5.011, 6.576], [3.932, 9.647, 3.665], [2.477, 9.106, 14.679], [8.711, 13.611, 6.944], [4.969, 13.491, 8.157], [9.443, 9.408, 8.455], [12.979, 8.584, 6.415], [1.688, 0.342, 6.571], [7.753, 11.921, 10.113], [5.668, 14.653, 12.483], [2.082, 6.252, 2.534], [3.887, 5.306, 12.717], [0.26, 7.024, 12.486], [0.457, 2.819, 3.88], [13.604, 1.242, 8.971], [9.545, 0.126, 14.226], [12.358, 5.066, 10.59], [5.975, 6.812, 4.476], [1.511, 1.588, 12.593], [4.432, 2.352, 9.554], [8.373, 11.529, 14.006], [7.493, 6.894, 15.206], [11.767, 12.641, 9.469], [0.016, 13.892, 2.782], [6.599, 2.898, 15.167], [9.522, 4.441, 12.337], [11.181, 9.016, 11.79], [2.771, 2.795, 0.536], [10.545, 1.692, 5.812], [4.708, 2.999, 3.804], [14.518, 3.94, 0.092], [4.634, 10.825, 12.093], [0.825, 7.826, 8.189], [12.173, 2.031, 2.286], [8.849, 4.575, 3.341]]}}, "run_times": ["melt and quench on a learned NEP in LAMMPS, and an anneal on PET-MAD-S 1.6, 6 runs (100 atoms): 627 to 653 s each on 4 vCPUs (Intel Xeon).", "r²SCAN+rVV10 relaxation in VASP, 6 runs (100 atoms): 670 to 1,187 s each on 16 vCPUs (AMD EPYC, Intel Xeon).", "r²SCAN response to a field in VASP, 3 runs (100 atoms): 1,492 to 1,726 s each on 16 vCPUs (AMD EPYC, Intel Xeon).", "r²SCAN+rVV10 force constants in VASP, 3 runs (100 atoms): 632 to 1,217 s each on 16 vCPUs (AMD EPYC, Intel Xeon).", "r²SCAN+rVV10 elastic constants in VASP, 6 runs (100 atoms): 996 to 1,799 s each on 16 vCPUs (AMD EPYC, Intel Xeon).", "HSE06 levels in VASP, 4 runs (100 atoms): 139 to 222 s each on 16 vCPUs (AMD EPYC, Intel Xeon).", "r²SCAN optical spectrum in VASP, 4 runs (100 atoms): 601 to 748 s each on 16 vCPUs (AMD EPYC, Intel Xeon).", "r²SCAN response to a field in VASP, with no result: 171 s on 16 vCPUs (AMD EPYC)."]}